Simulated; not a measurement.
{"property": "core-level binding energies and their shifts (XPS)", "surface": "bare amorphous InGaZnO₄", "species": "Si(OEt)4 (tetraethoxysilane), adsorbed whole. Its Si is bonded to 1 O of the surface; 1 of its O is bonded to 1 Ga of the surface; 1 of its O is bonded to 1 Zn of the surface.", "structure_from": "r²SCAN+rVV10 in our DFT code relaxed it, after a search with a learned potential. It's the lowest structure found in which the adsorbate stays whole, but the search also met a lower product of a reaction. In that functional it lies at -2.51 eV from the clean slab and the free adsorbate.", "series": ["Core levels after adsorption of the compounds SiX4 on bare amorphous InGaZnO₄, changing the ligands"], "slab": "The slab was cut from a glass that the learned potential PET-MAD-S 1.6 quenched from the melt, and that r²SCAN+rVV10 relaxed to zero stress. Its lower part is held, and carries three split water molecules. That potential placed the water, and annealed the slab, and r²SCAN+rVV10 then chose among several forms. Here its cell has 55 O, 12 Zn, 12 In, 12 Ga, 26 H, Si and 8 C in all, on 1.16 nm², which makes 0.86 of the added species per nm². This is one patch of 1.2 nm² of one glass, whose sites differ from each other and from other patches'.", "definition": "A binding energy is the energy that takes one electron out of that atom's core shell, with the other electrons relaxed and the nuclei held, as in the main line of an X-ray photoelectron spectrum (XPS). It counts from the clean face's vacuum level, with the substrate's own lines held where they are on the clean face, as spectra are aligned in practice. A measured spectrum counts from the sample's Fermi level, and so lies several eV lower, so it's the distances between the lines here, the substrate's included, that compare with one. A shift is this line less the other, so that a positive one is a higher binding energy. Its initial-state part is the change in the depth of the shell's Kohn–Sham level without a hole, and its final-state part is the rest, which is negative where the hole is better screened. Satellites, multiplets and vibrations are left out.", "method": "Plane-wave PAW DFT in VASP 6.6.1, in r²SCAN, HSE06 and PBEsol, all on that one structure, with a cutoff of 450 eV, real-space projectors, Gaussian smearing of 0.05 eV, the Γ point, and the Coulomb kernel cut off across the vacuum. The PAW files are O, Zn, In_d, Ga_d, H, Si_GW and C. Each energy is the difference of two self-consistent total energies, with and without the hole (ΔSCF). The hole is spherical and has no spin, and the rest of the core is frozen. The runs have no spin. The electron leaves the slab. Our own classical correction turns the thin slab, with a hole in every cell, into a thick solid with one hole. It treats the hole as a charge in a layered dielectric (after Komsa and Pasquarello, Phys. Rev. Lett. 110, 095505, 2013), whose permittivity is the slab's own answer to a field in r²SCAN. With a hole the bands' fillings are held, with few or no empty bands, so VASP's warnings of too few bands and of their order are expected. The energy is minimised until a step gains under 3 meV, or for at most 16 steps (twice, if those still gain over 30), in PBEsol from the ground state's orbitals, and then in each other functional from the last one's. That aims at the state which grows out of the ground state, though where the hole pulls an empty level down, electrons can drift into it. Charges are Bader's, from critic2, and count the hole's own. They're only a rough guide to a shift, since a hole makes its atom's basin swell, and the border between two atoms of one element moves easily. So a species' gain of Bader electrons overstates what the hole draws from the slab, most of all where its atom is bonded to the surface. A bond here is a distance within about 0.4 Å of the sum of two covalent radii.", "scale": "The calculation gives only differences, so each functional is made to match one measured line of each element, which no shift depends on: Si 2p3/2 at 107.1 eV in SiH4 gas (our estimate from the 107.3 eV that Ozaki et al., 2016 give for Si 2p, which we take for the doublet's centre); O 1s at 539.9 eV in H2O gas (as given by Ozaki et al., 2016); C 1s at 290.84 eV in CH4 gas (as given by Wang and Chong, 2025); Zn 2p3/2 at 1021.8 eV from the Fermi level in zinc (as given by the X-Ray Data Booklet), with HSE06 made to match r²SCAN on ZnMe2 gas instead; Ga 2p3/2 at 1116.4 eV from the Fermi level in gallium (as given by the X-Ray Data Booklet), with HSE06 made to match r²SCAN on GaMe3 gas instead; In 3d5/2 at 443.9 eV from the Fermi level in indium (as given by the X-Ray Data Booklet), with HSE06 made to match r²SCAN on InMe3 gas instead. ", "known_errors": "Our lab check was on OH, water and small molecules on oxides, half of them on TiO₂. r²SCAN missed 14 measured shifts between two lines of one element in one sample by 0.30 eV on average, or 11% of their mean size (HSE06 by 0.31 eV and PBEsol by 0.29 eV), and by 1.1 at most, and had the right sign in 14 of the 14 of 0.2 eV or more. It missed 4 distances between lines of unlike elements by 0.34 eV on average, or 0.16% (HSE06 by 0.26 eV and PBEsol by 0.53 eV), and by 0.5 at most. That met our own marks. It had no case like this one, with such a species on this sort of substrate, so these values' errors may be larger. The scale of Zn, Ga and In is set in a metallic crystal, and carries over to other materials less well. On such scales r²SCAN's binding energies of gases were off from measurements by -0.1 to +0.1 eV for Sn, -1.2 to -0.3 eV for Ti, -1.1 to -0.3 eV for Cr, +0.3 to +0.4 eV for Fe and +0.2 to +0.9 eV for Co (at most 0.3%), and no other element was tested. A distance between such a line and another element's has that error too, and shifts between like compounds should be surer. On the molecules by which we chose the PAW files, r²SCAN's shifts differed on average from those of all-electron PySCF, whose whole core relaxes, by 0.18 eV for Si (7%; 6 molecules; 0.11 eV in the final-state part alone), 0.03 eV for O (2%; 8 molecules; 0.05 eV in the final-state part alone), 0.05 eV for C (1%; 10 molecules; 0.03 eV in the final-state part alone), 0.14 eV for Zn (6%; 3 molecules; 0.29 eV in the final-state part alone), 0.04 eV for Ga (2%; 4 molecules; 0.29 eV in the final-state part alone) and 0.04 eV for In (2%; 3 molecules; 0.08 eV in the final-state part alone). In tests on a few insulators and semiconductors, a line moved by 0.03 eV on average and 0.16 at most with the holes twice as far apart, at the same coverage (21 holes, in PBEsol); by 0.03 eV on average and 0.10 at most with a thicker slab (9 holes, in PBEsol); by 0.01 eV on average and 0.08 at most with a finer k-mesh (15 holes, in PBEsol); by 0.03 eV on average and 0.13 at most with a cutoff of 600 eV and exact projectors (9 holes, in r²SCAN). Between our thin slabs of one compound, the distance of the substrate's own lines from each other varies by up to about 0.4 eV (0.7 in SrTiO₃). No shift of a surface species from a free molecule was checked against measurements, and such a one also has the error of the face's vacuum level. The lines are for this coverage, and include the field of the species in the other cells. In three PBEsol tests outside metals, a quarter of the coverage moved a line by 0.14 to 0.37 eV, or 14 to 27% of the species' change to the vacuum level. A line also depends on its structure: bonds 0.02 Å shorter moved one molecule's Hf 4f by 0.22 eV.", "substrate": {"about": "Its own lines are of a hole on one atom near the clean slab's middle, which is only 5 Å under its outermost atoms, moved by their initial-state shifts to the mean of that element's atoms there.", "binding_energy_eV": {"In 3d5/2": {"r²SCAN": 450.38, "HSE06": 450.5, "PBEsol": 450.19}, "Ga 2p3/2": {"r²SCAN": 1123.01, "HSE06": 1123.15, "PBEsol": 1122.76}, "Zn 2p3/2": {"r²SCAN": 1027.16, "HSE06": 1027.3, "PBEsol": 1027.0}, "O 1s": {"r²SCAN": 536.04, "HSE06": 536.05, "PBEsol": 536.09}}, "standard_deviation_of_those_atoms'_levels_in_r²SCAN_eV": {"In": 0.25, "Ga": 0.2, "Zn": 0.23, "O": 0.27}, "electronic_permittivity_in_the_slab's_middle_in_r²SCAN": 4.1, "change_of_the_vacuum_level_from_the_clean_face's_in_r²SCAN_eV": -1.08}, "lines": [{"line": "Si 2p3/2", "atom": "Si1", "which_is": "Si in Si(OEt)4, bonded to 4 O, and to O of the surface", "atoms_like_it_with_itself": 1, "bond_lengths_ang": {"O": [1.64, 1.69, 1.75, 1.9], "surface O": [1.68]}, "height_over_the_clean_face's_outermost_heavy_atom_ang": 0.9, "binding_energy_eV": {"r²SCAN": 108.22, "HSE06": 108.3, "PBEsol": 107.93}, "shifts": [{"from": "free Si(OEt)4's Si bonded to 4 O", "eV": {"r²SCAN": 0.72, "HSE06": 0.76, "PBEsol": 0.57}, "initial-state_part_in_r²SCAN_eV": 1.93, "final-state_part_in_r²SCAN_eV": -1.21}], "in_r²SCAN": {"bader_charge_without_and_with_the_hole_e": [3.21, 3.34], "species'_gain_of_bader_electrons_with_the_hole": 0.28, "correction_for_the_hole's_images_already_included_eV": 3.09}}, {"line": "O 1s", "atom": "O2", "which_is": "O in Si(OEt)4, bonded to C and Si, and to Ga of the surface", "atoms_like_it_with_itself": 1, "bond_lengths_ang": {"C": [1.44], "Si": [1.9], "surface Ga": [1.9]}, "height_over_the_clean_face's_outermost_heavy_atom_ang": -0.1, "binding_energy_eV": {"r²SCAN": 537.58, "HSE06": 537.61, "PBEsol": 537.63}, "shifts": [{"from": "the substrate's own line", "eV": {"r²SCAN": 1.54, "HSE06": 1.56, "PBEsol": 1.54}, "initial-state_part_in_r²SCAN_eV": 0.66, "final-state_part_in_r²SCAN_eV": 0.88}, {"from": "free Si(OEt)4's O bonded to C and Si", "eV": {"r²SCAN": 0.02, "HSE06": 0.07, "PBEsol": -0.03}, "initial-state_part_in_r²SCAN_eV": 1.61, "final-state_part_in_r²SCAN_eV": -1.59}], "in_r²SCAN": {"bader_charge_without_and_with_the_hole_e": [-1.28, -0.77], "species'_gain_of_bader_electrons_with_the_hole": 0.22, "correction_for_the_hole's_images_already_included_eV": 2.93}}, {"line": "C 1s", "atom": "C3", "which_is": "C in Si(OEt)4, bonded to 2 H, O and C", "atoms_like_it_with_itself": 3, "bond_lengths_ang": {"H": [1.1, 1.1], "O": [1.41], "C": [1.51]}, "height_over_the_clean_face's_outermost_heavy_atom_ang": 2.1, "binding_energy_eV": {"r²SCAN": 291.96, "HSE06": 292.04, "PBEsol": 291.85}, "shifts": [{"from": "free Si(OEt)4's C bonded to 2 H, O and C", "eV": {"r²SCAN": -0.04, "HSE06": 0.0, "PBEsol": -0.14}, "initial-state_part_in_r²SCAN_eV": 0.95, "final-state_part_in_r²SCAN_eV": -0.99}], "in_r²SCAN": {"bader_charge_without_and_with_the_hole_e": [0.62, -0.52], "species'_gain_of_bader_electrons_with_the_hole": 0.1, "range_of_the_like_atoms'_initial-state_shifts_from_this_one_eV": [0.0, 0.09], "correction_for_the_hole's_images_already_included_eV": 3.23}}, {"line": "C 1s", "atom": "C4", "which_is": "C in Si(OEt)4, bonded to 2 H, O and C", "atoms_like_it_with_itself": 1, "bond_lengths_ang": {"H": [1.09, 1.09], "O": [1.46], "C": [1.51]}, "height_over_the_clean_face's_outermost_heavy_atom_ang": 1.2, "binding_energy_eV": {"r²SCAN": 292.39, "HSE06": 292.49, "PBEsol": 292.23}, "shifts": [{"from": "free Si(OEt)4's C bonded to 2 H, O and C", "eV": {"r²SCAN": 0.39, "HSE06": 0.45, "PBEsol": 0.24}, "initial-state_part_in_r²SCAN_eV": 1.52, "final-state_part_in_r²SCAN_eV": -1.13}], "in_r²SCAN": {"bader_charge_without_and_with_the_hole_e": [0.46, -0.61], "species'_gain_of_bader_electrons_with_the_hole": 0.13, "correction_for_the_hole's_images_already_included_eV": 3.06}}, {"line": "O 1s", "atom": "O5", "which_is": "O in Si(OEt)4, bonded to C and Si, and to Zn of the surface", "atoms_like_it_with_itself": 1, "bond_lengths_ang": {"C": [1.46], "Si": [1.75], "surface Zn": [2.04]}, "height_over_the_clean_face's_outermost_heavy_atom_ang": 0.3, "binding_energy_eV": {"r²SCAN": 538.27, "HSE06": 538.29, "PBEsol": 538.25}, "shifts": [{"from": "the substrate's own line", "eV": {"r²SCAN": 2.23, "HSE06": 2.25, "PBEsol": 2.16}, "initial-state_part_in_r²SCAN_eV": 1.19, "final-state_part_in_r²SCAN_eV": 1.04}, {"from": "free Si(OEt)4's O bonded to C and Si", "eV": {"r²SCAN": 0.71, "HSE06": 0.75, "PBEsol": 0.59}, "initial-state_part_in_r²SCAN_eV": 2.14, "final-state_part_in_r²SCAN_eV": -1.43}], "in_r²SCAN": {"bader_charge_without_and_with_the_hole_e": [-1.35, -0.8], "species'_gain_of_bader_electrons_with_the_hole": 0.18, "correction_for_the_hole's_images_already_included_eV": 3.01}}, {"line": "O 1s", "atom": "O6", "which_is": "O in Si(OEt)4, bonded to C and Si", "atoms_like_it_with_itself": 1, "bond_lengths_ang": {"C": [1.41], "Si": [1.69]}, "height_over_the_clean_face's_outermost_heavy_atom_ang": 1.6, "binding_energy_eV": {"r²SCAN": 537.08, "HSE06": 537.1, "PBEsol": 537.11}, "shifts": [{"from": "the substrate's own line", "eV": {"r²SCAN": 1.05, "HSE06": 1.05, "PBEsol": 1.03}, "initial-state_part_in_r²SCAN_eV": -0.43, "final-state_part_in_r²SCAN_eV": 1.48}, {"from": "free Si(OEt)4's O bonded to C and Si", "eV": {"r²SCAN": -0.47, "HSE06": -0.44, "PBEsol": -0.55}, "initial-state_part_in_r²SCAN_eV": 0.52, "final-state_part_in_r²SCAN_eV": -0.99}], "in_r²SCAN": {"bader_charge_without_and_with_the_hole_e": [-1.38, -0.79], "species'_gain_of_bader_electrons_with_the_hole": 0.12, "correction_for_the_hole's_images_already_included_eV": 3.18}}, {"line": "O 1s", "atom": "O7", "which_is": "O in Si(OEt)4, bonded to C and Si", "atoms_like_it_with_itself": 1, "bond_lengths_ang": {"C": [1.42], "Si": [1.64]}, "height_over_the_clean_face's_outermost_heavy_atom_ang": 2.2, "binding_energy_eV": {"r²SCAN": 537.62, "HSE06": 537.62, "PBEsol": 537.63}, "shifts": [{"from": "the substrate's own line", "eV": {"r²SCAN": 1.58, "HSE06": 1.57, "PBEsol": 1.54}, "initial-state_part_in_r²SCAN_eV": 0.05, "final-state_part_in_r²SCAN_eV": 1.53}, {"from": "free Si(OEt)4's O bonded to C and Si", "eV": {"r²SCAN": 0.06, "HSE06": 0.08, "PBEsol": -0.03}, "initial-state_part_in_r²SCAN_eV": 1.0, "final-state_part_in_r²SCAN_eV": -0.94}], "in_r²SCAN": {"bader_charge_without_and_with_the_hole_e": [-1.38, -0.78], "species'_gain_of_bader_electrons_with_the_hole": 0.15, "correction_for_the_hole's_images_already_included_eV": 3.28}}, {"line": "C 1s", "atom": "C8", "which_is": "C in Si(OEt)4, bonded to 3 H and C", "atoms_like_it_with_itself": 3, "bond_lengths_ang": {"H": [1.09, 1.09, 1.1], "C": [1.51]}, "height_over_the_clean_face's_outermost_heavy_atom_ang": 0.5, "binding_energy_eV": {"r²SCAN": 290.2, "HSE06": 290.26, "PBEsol": 290.09}, "shifts": [{"from": "free Si(OEt)4's C bonded to 3 H and C", "eV": {"r²SCAN": -0.23, "HSE06": -0.19, "PBEsol": -0.35}, "initial-state_part_in_r²SCAN_eV": 0.94, "final-state_part_in_r²SCAN_eV": -1.17}], "in_r²SCAN": {"bader_charge_without_and_with_the_hole_e": [0.04, -1.11], "species'_gain_of_bader_electrons_with_the_hole": 0.11, "range_of_the_like_atoms'_initial-state_shifts_from_this_one_eV": [-0.1, 0.12], "correction_for_the_hole's_images_already_included_eV": 2.98}}, {"line": "C 1s", "atom": "C9", "which_is": "C in Si(OEt)4, bonded to 3 H and C", "atoms_like_it_with_itself": 1, "bond_lengths_ang": {"H": [1.09, 1.09, 1.1], "C": [1.51]}, "height_over_the_clean_face's_outermost_heavy_atom_ang": 0.9, "binding_energy_eV": {"r²SCAN": 290.79, "HSE06": 290.87, "PBEsol": 290.63}, "shifts": [{"from": "free Si(OEt)4's C bonded to 3 H and C", "eV": {"r²SCAN": 0.36, "HSE06": 0.43, "PBEsol": 0.18}, "initial-state_part_in_r²SCAN_eV": 1.61, "final-state_part_in_r²SCAN_eV": -1.25}], "in_r²SCAN": {"bader_charge_without_and_with_the_hole_e": [-0.02, -1.14], "species'_gain_of_bader_electrons_with_the_hole": 0.11, "correction_for_the_hole's_images_already_included_eV": 3.02}}, {"line": "Zn 2p3/2", "atom": "Zn10", "which_is": "surface Zn bonded to 3 O, and to O of the species", "atoms_like_it_with_itself": 1, "bond_lengths_ang": {"O": [1.91, 1.92, 2.04], "species O": [2.04]}, "height_over_the_clean_face's_outermost_heavy_atom_ang": -1.6, "binding_energy_eV": {"r²SCAN": 1027.34, "HSE06": 1027.48, "PBEsol": 1027.18}, "shifts": [{"from": "the substrate's own line", "eV": {"r²SCAN": 0.18, "HSE06": 0.18, "PBEsol": 0.18}, "initial-state_part_in_r²SCAN_eV": 0.02, "final-state_part_in_r²SCAN_eV": 0.16}], "in_r²SCAN": {"bader_charge_without_and_with_the_hole_e": [1.32, 1.91], "correction_for_the_hole's_images_already_included_eV": 2.77}}, {"line": "O 1s", "atom": "O11", "which_is": "surface O bonded to 2 Ga, and to Si of the species", "atoms_like_it_with_itself": 1, "bond_lengths_ang": {"Ga": [1.83, 2.17], "species Si": [1.68]}, "height_over_the_clean_face's_outermost_heavy_atom_ang": -0.2, "binding_energy_eV": {"r²SCAN": 537.04, "HSE06": 537.06, "PBEsol": 537.05}, "shifts": [{"from": "the substrate's own line", "eV": {"r²SCAN": 1.0, "HSE06": 1.02, "PBEsol": 0.96}, "initial-state_part_in_r²SCAN_eV": 0.31, "final-state_part_in_r²SCAN_eV": 0.69}], "in_r²SCAN": {"bader_charge_without_and_with_the_hole_e": [-1.44, -0.85], "correction_for_the_hole's_images_already_included_eV": 2.92}}, {"line": "Ga 2p3/2", "atom": "Ga12", "which_is": "surface Ga bonded to 4 O, and to O of the species", "atoms_like_it_with_itself": 1, "bond_lengths_ang": {"O": [1.85, 1.85, 1.95, 2.17], "species O": [1.9]}, "height_over_the_clean_face's_outermost_heavy_atom_ang": -1.9, "binding_energy_eV": {"r²SCAN": 1123.28, "HSE06": 1123.45, "PBEsol": 1123.01}, "shifts": [{"from": "the substrate's own line", "eV": {"r²SCAN": 0.27, "HSE06": 0.29, "PBEsol": 0.25}, "initial-state_part_in_r²SCAN_eV": 0.03, "final-state_part_in_r²SCAN_eV": 0.24}], "in_r²SCAN": {"bader_charge_without_and_with_the_hole_e": [1.91, 2.28], "correction_for_the_hole's_images_already_included_eV": 2.77}}], "agreement_of_the_functionals": {"shifts_whose_sign_they_agree_on": 13, "shifts_whose_sign_they_disagree_on": 0, "other_shifts_within_0.1_eV_of_zero_in_one_or_more": 3, "their_mean_span": "0.11 eV, or 16% of the shifts' mean size"}, "clean_face's_top_atoms'_binding_energies_in_r²SCAN_eV": ["Ga bonded to 4 O, 2.5 Å deep: 1122.68", "Ga bonded to 4 O, 1.2 Å deep: 1123.17", "Zn bonded to 3 O, 3.0 Å deep: 1027.48", "Zn bonded to 3 O, 1.9 Å deep: 1028.13", "O bonded to Ga and In, 0.0 Å deep: 535.19", "O bonded to 2 Ga and Zn, 3.1 Å deep: 536.43", "O bonded to Zn and 2 Ga, 0.9 Å deep: 537.14", "O bonded to Ga, Zn and In, 2.0 Å deep: 536.06", "O bonded to Ga, Zn and In, 2.1 Å deep: 536.50", "O bonded to 3 Ga, 2.8 Å deep: 535.98", "O bonded to 3 Ga, 1.5 Å deep: 537.15", "O bonded to 2 Ga, 0.4 Å deep: 535.70"], "structure": {"about": "In Å, with z along the outward normal. The atoms with lines are numbered, and the rest of the species and the slab's nearest atoms follow.", "cell_ang": [[10.829, 0.0, 0.0], [0.318, 10.751, 0.0], [0.0, 0.0, 27.0]], "atoms": ["Si1 0.00 0.00 0.00", "O2 -1.40 0.78 -1.03", "C3 1.34 -2.08 1.23", "C4 1.94 1.94 0.34", "O5 1.01 1.29 -0.58", "O6 1.32 -0.75 0.75", "O7 -0.92 0.38 1.30", "C8 -3.40 1.96 -0.39", "C9 3.37 1.60 0.00", "Zn10 1.41 1.88 -2.50", "O11 -0.31 -1.22 -1.11", "Ga12 -0.98 0.06 -2.73", "C -1.62 -0.68 3.34", "C -0.62 0.25 2.69", "H -1.57 -1.67 2.90", "H -2.63 -0.29 3.21", "H -1.42 -0.76 4.41", "H 0.40 -0.12 2.82", "H -0.68 1.25 3.13", "C 2.73 -2.42 1.70", "H 2.78 -3.45 2.05", "H 3.44 -2.32 0.88", "H 3.04 -1.76 2.51", "H 1.03 -2.78 0.44", "H 0.61 -2.21 2.04", "C -1.95 2.08 -0.77", "H -3.98 1.50 -1.19", "H -3.51 1.34 0.50", "H -3.80 2.96 -0.19", "H -1.82 2.70 -1.66", "H -1.37 2.53 0.04", "H 3.63 1.99 -0.99", "H 4.05 2.08 0.71", "H 3.53 0.52 0.04", "H 1.70 1.61 1.35", "H 1.76 3.01 0.26", "Ga 0.77 -2.22 -2.19", "O -0.24 1.60 -3.44", "O -2.19 -0.60 -3.96", "O 1.82 3.73 -2.79", "O 0.29 -1.16 -3.57", "O 2.75 0.60 -3.36", "Zn 4.44 -9.34 -3.24", "O 5.44 -0.22 -2.52", "O 9.44 -6.08 -3.27", "O 6.83 -5.65 -1.78", "O 4.30 -7.49 -3.23", "Ga -0.86 -1.44 -5.10", "O 2.59 -2.19 -1.82", "Zn 3.74 -0.90 -2.42", "In -1.18 3.01 -4.63", "O 0.95 -4.07 -2.35", "Ga 7.60 -5.69 -3.38", "O 7.25 -7.29 -4.34", "Ga 2.22 0.32 -5.13", "In 4.89 -5.95 -2.00", "In 2.71 -6.95 -4.58", "O 3.46 -5.15 -0.82", "Ga 2.86 -4.01 -2.05", "O 2.35 2.09 -5.70"]}, "run_times": ["the ground state of a slab in VASP, in PBEsol and then r²SCAN and then HSE06, with its answer to a field (126 atoms): 1,823 s on 16 vCPUs (AMD EPYC).", "a core hole of a slab in VASP, in PBEsol and then r²SCAN and then HSE06, 12 runs (126 atoms): 901 to 2,141 s each on 16 vCPUs (AMD EPYC, Intel Xeon)."]}